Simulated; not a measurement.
{"material": "amorphous Al₈₅Hf₁₅ oxide", "family": "amorphous high-κ oxides", "design": {"base": "Al", "second": "Hf", "second_percent": 15, "third": null, "third_percent": 0, "fourth": null, "fourth_percent": 0, "nitrogen": 0}, "nominal_atomic_percent": {"Al": 33.01, "Hf": 5.83, "O": 61.17}, "method": "One cell of this glass, which learned potentials quenched from the melt and DFT then relaxed. One cell's values scatter about the glass's. Springs kept the hot anions from pairing. So fast a quench leaves more disorder than a real glass has, and the composition may really crystallise or unmix. VASP then calculated the cells in r²SCAN+rVV10 at one k-point, without spin. A cell counts as relaxed if no force is over 0.15 eV/Å. A learned potential proposes how the ions follow a strain or a field, and directions in which it slides are pinned. That can leave one cell's modulus a fifth too high. The moduli are Voigt's averages, an upper bound. Neighbours are counted within 1.32 times the cation's usual distance to its three nearest anions, and their means are over the cations. The mean bond length averages each kind of bond's median. The formation energy is from the elements' crystals and molecules, whose runs had their own cutoff and k-meshes, with no correction. The electrons' responses are plain r²SCAN's. The spectrum is of independent electrons on a finer mesh, with the empty bands raised by HSE06's shift. Tauc's line is fitted where α is 30,000 to 200,000 per cm, and no gap is given where it ends well below the cells' lowest transitions. The index is at 633 nm, from ε∞ in a finite field, with that spectrum's dispersion.", "check_against_measurements": {"summary": "Against measurements on dense films and bulk glasses of oxides and oxynitrides, this method's mean error, and its root-mean-square error in a change, were: density 1% low and 5% (45 cases); Young's modulus 18% low and 21% (29 cases); index 1% high and 3% (34 cases); dielectric constant κ 3% low and 37% (76 cases); Tauc gap 13% low and 23% (31 cases, and 1 with no value). Over amorphous materials of all sorts, they were 1% high and 2% for 50 bond lengths, and 1% high and 13% for 53 coordination numbers. No formation energy or thermal conductivity was compared.", "properties": {"density": {"bar": "met", "least_change_taken_as_resolved": "12%"}, "Young's modulus": {"bar": "missed, with an error in a change of 21% (23% among films), against a bar of 11% and 64% for predicting no change", "least_change_taken_as_resolved": "26%"}, "refractive index": {"bar": "missed, with an error in a change of 4.1% among films, against a bar of 3.5% and 19% for predicting no change", "least_change_taken_as_resolved": "7%"}, "dielectric constant κ": {"bar": "missed, with an error in a change of 37% (45% among films), against a bar of 15% and 90% for predicting no change", "least_change_taken_as_resolved": "57%"}, "Tauc gap": {"bar": "missed, with an error in a change of 23%, against a bar of 9% and 39% for predicting no change", "least_change_taken_as_resolved": "26%"}, "mean bond length": {"bar": "missed, with an error in a change of 2.7% among films, against a bar of 2% and 22% for predicting no change", "least_change_taken_as_resolved": "4%"}, "mean coordination number": {"bar": "missed, with an error in a change of 13% (15% among films), against a bar of 10% and 69% for predicting no change", "least_change_taken_as_resolved": "17%"}}}, "atoms_in_the_cell": {"Al": 34, "Hf": 6, "O": 63}, "density_g_per_cm3": 4.505, "youngs_modulus_gpa": 180.725, "mean_coordination": 5.1, "mean_bond_length_angstrom": 1.886, "formation_energy_ev_per_atom": -3.314, "static_dielectric_constant": 10.138, "refractive_index": 1.763, "tauc_gap_ev": 5.969, "bulk_modulus_gpa": 139.094, "shear_modulus_gpa": 70.406, "electronic_dielectric_constant": 3.053, "hse06_gap_between_levels_at_gamma_ev": 5.754, "failures": [], "structure_from_the_learned_potential": {"cubic_cell_side_angstrom": 10.353, "positions_angstrom": {"Al": [[1.333, 6.666, 8.178], [0.611, 8.135, 1.932], [1.684, 3.98, 8.816], [5.999, 3.291, 2.11], [8.005, 10.169, 5.897], [5.051, 0.25, 5.744], [0.19, 5.835, 0.607], [3.039, 6.72, 1.962], [9.781, 2.234, 9.674], [2.025, 0.46, 4.754], [4.903, 3.787, 8.197], [0.077, 5.216, 5.901], [4.125, 8.44, 7.506], [10.174, 8.634, 4.903], [0.904, 4.986, 3.407], [2.207, 3.345, 1.246], [3.749, 2.036, 3.584], [7.885, 5.334, 3.718], [2.509, 3.678, 6.027], [6.444, 6.615, 8.958], [7.025, 9.175, 8.804], [10.296, 9.032, 9.691], [4.922, 1.078, 10.242], [7.585, 5.131, 0.873], [8.957, 7.34, 7.248], [6.898, 1.778, 7.792], [5.832, 3.408, 5.514], [8.812, 2.827, 5.081], [0.054, 2.028, 7.045], [4.3, 5.226, 0.081], [8.295, 4.407, 8.079], [9.399, 3.287, 2.062], [7.568, 0.927, 0.465], [5.183, 8.454, 0.522]], "Hf": [[2.194, 0.589, 8.167], [9.71, 0.432, 2.761], [5.633, 7.921, 4.133], [2.547, 7.218, 5.292], [7.999, 8.268, 1.457], [2.355, 0.029, 1.099]], "O": [[0.452, 7.0, 5.638], [7.391, 7.62, 7.914], [6.069, 1.858, 1.129], [5.193, 8.284, 8.839], [4.299, 3.956, 6.432], [7.714, 5.371, 9.435], [3.427, 4.011, 9.36], [6.785, 3.667, 7.438], [1.728, 9.431, 9.463], [1.666, 8.953, 4.814], [4.237, 9.903, 0.935], [9.783, 3.452, 8.341], [6.802, 6.477, 4.497], [2.311, 8.406, 1.816], [5.17, 3.1, 3.696], [6.268, 10.207, 10.056], [5.889, 1.741, 6.062], [10.302, 7.747, 8.332], [9.205, 2.256, 3.503], [9.274, 1.834, 1.027], [2.631, 7.526, 7.424], [2.525, 2.427, 4.767], [9.368, 10.32, 4.643], [7.655, 3.925, 2.364], [6.409, 9.635, 5.032], [3.149, 1.185, 9.814], [7.978, 1.881, 9.311], [6.036, 8.38, 2.239], [1.303, 5.674, 9.647], [1.151, 0.679, 6.298], [0.273, 9.794, 1.067], [5.783, 4.647, 0.965], [8.596, 1.637, 6.416], [3.728, 6.98, 3.6], [3.104, 4.876, 1.486], [8.86, 8.598, 6.092], [3.207, 2.03, 1.895], [9.729, 8.415, 3.126], [1.47, 5.107, 7.24], [0.157, 0.983, 8.603], [8.557, 9.386, 9.823], [4.157, 6.959, 0.612], [9.649, 5.161, 4.114], [5.339, 2.105, 8.757], [7.051, 10.318, 7.466], [7.936, 10.232, 1.937], [7.991, 6.348, 2.148], [5.157, 5.491, 8.79], [10.346, 3.388, 5.8], [3.881, 0.401, 4.382], [6.756, 7.538, 0.081], [9.008, 5.601, 6.947], [1.101, 6.296, 2.202], [1.971, 5.114, 4.807], [9.961, 7.499, 0.56], [1.407, 0.521, 3.042], [3.879, 10.174, 7.121], [9.382, 4.581, 0.799], [1.113, 2.984, 10.233], [7.442, 3.934, 4.912], [1.946, 2.69, 7.53], [4.441, 7.93, 5.842], [0.842, 3.593, 2.402]]}}, "structure_relaxed_by_dft": {"cubic_cell_side_angstrom": 10.337, "positions_angstrom": {"Al": [[1.336, 6.652, 8.169], [0.607, 8.129, 1.927], [1.675, 3.964, 8.801], [5.983, 3.292, 2.107], [7.991, 10.156, 5.886], [5.05, 0.246, 5.732], [0.193, 5.825, 0.613], [3.031, 6.714, 1.958], [9.762, 2.224, 9.664], [2.021, 0.467, 4.744], [4.896, 3.776, 8.19], [0.079, 5.201, 5.889], [4.12, 8.419, 7.495], [10.164, 8.63, 4.897], [0.911, 4.97, 3.402], [2.206, 3.337, 1.236], [3.747, 2.03, 3.58], [7.873, 5.33, 3.715], [2.504, 3.671, 6.019], [6.427, 6.602, 8.94], [7.012, 9.161, 8.786], [10.281, 9.025, 9.663], [4.91, 1.076, 10.225], [7.57, 5.135, 0.869], [8.942, 7.323, 7.233], [6.885, 1.776, 7.771], [5.819, 3.415, 5.508], [8.791, 2.826, 5.077], [0.051, 2.013, 7.037], [4.284, 5.22, 0.079], [8.284, 4.392, 8.066], [9.378, 3.288, 2.06], [7.549, 0.927, 0.468], [5.178, 8.44, 0.518]], "Hf": [[2.193, 0.578, 8.149], [9.697, 0.439, 2.756], [5.615, 7.911, 4.119], [2.543, 7.208, 5.281], [7.991, 8.262, 1.447], [2.351, 0.032, 1.093]], "O": [[0.45, 6.987, 5.618], [7.38, 7.606, 7.901], [6.056, 1.86, 1.128], [5.19, 8.27, 8.828], [4.289, 3.951, 6.426], [7.702, 5.358, 9.415], [3.415, 3.996, 9.353], [6.774, 3.659, 7.429], [1.737, 9.395, 9.436], [1.666, 8.947, 4.801], [4.233, 9.888, 0.935], [9.776, 3.438, 8.328], [6.799, 6.479, 4.493], [2.305, 8.393, 1.81], [5.157, 3.109, 3.693], [6.256, 10.182, 10.046], [5.876, 1.743, 6.044], [10.286, 7.73, 8.316], [9.187, 2.26, 3.501], [9.253, 1.831, 1.028], [2.63, 7.505, 7.405], [2.517, 2.416, 4.762], [9.358, 10.316, 4.644], [7.639, 3.926, 2.362], [6.409, 9.624, 5.011], [3.14, 1.186, 9.796], [7.965, 1.871, 9.291], [6.028, 8.375, 2.233], [1.303, 5.659, 9.634], [1.145, 0.668, 6.289], [0.273, 9.785, 1.052], [5.77, 4.648, 0.963], [8.575, 1.637, 6.417], [3.723, 6.973, 3.592], [3.091, 4.875, 1.485], [8.859, 8.596, 6.095], [3.209, 2.028, 1.89], [9.71, 8.421, 3.118], [1.465, 5.092, 7.232], [0.155, 0.964, 8.6], [8.538, 9.361, 9.808], [4.143, 6.952, 0.604], [9.637, 5.145, 4.104], [5.328, 2.095, 8.741], [7.027, 10.299, 7.448], [7.923, 10.22, 1.934], [7.985, 6.343, 2.149], [5.143, 5.479, 8.776], [10.328, 3.376, 5.794], [3.88, 0.396, 4.373], [6.744, 7.501, 0.089], [8.995, 5.584, 6.935], [1.095, 6.29, 2.207], [1.97, 5.098, 4.805], [9.949, 7.486, 0.555], [1.407, 0.524, 3.032], [3.88, 10.156, 7.11], [9.364, 4.574, 0.792], [1.107, 2.967, 10.217], [7.425, 3.933, 4.907], [1.943, 2.676, 7.518], [4.437, 7.918, 5.833], [0.84, 3.582, 2.392]]}}, "run_times": ["melt and quench on the learned potential PET-MAD-S 1.6 (with VASP's single points, to correct its pressure), 3 runs (103 atoms): 3,259 to 3,367 s each on 4 vCPUs (Intel Xeon).", "r²SCAN+rVV10 relaxation in VASP, 6 runs (103 atoms): 239 to 573 s each on 16 vCPUs (AMD EPYC, Intel Xeon).", "r²SCAN response to a field in VASP, 4 runs (103 atoms): 548 to 1,065 s each on 16 vCPUs (AMD EPYC, Intel Xeon).", "r²SCAN+rVV10 force constants in VASP, 4 runs (103 atoms): 384 to 607 s each on 16 vCPUs (AMD EPYC, Intel Xeon).", "r²SCAN+rVV10 elastic constants in VASP, 6 runs (103 atoms): 692 to 1,715 s each on 16 vCPUs (AMD EPYC, Intel Xeon).", "HSE06 levels in VASP, 4 runs (103 atoms): 109 to 140 s each on 16 vCPUs (AMD EPYC, Intel Xeon).", "r²SCAN optical spectrum in VASP, 4 runs (103 atoms): 307 to 468 s each on 16 vCPUs (AMD EPYC, Intel Xeon).", "melt and quench on the learned potential PET-MAD-S 1.6, 3 runs (103 atoms): 2,969 to 3,914 s each on 4 vCPUs (Intel Xeon)."]}